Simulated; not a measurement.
{"formula": "Zn3In2S6", "space_group": "P3m1", "property": "refractive index and optical absorption", "method": {"name": "r²SCAN+rVV10 by independent particles, moved to HSE06's gap, without excitons, local fields, phonons or spin–orbit coupling", "program": "dft", "known_error": "In our tests on 54 crystals with direct gaps over 1.2 eV, it missed the refractive index measured below the gap by 3% on average, while Abbe numbers were about a quarter too high, and absorption near the edge was often only half the measured."}, "caution": "Some of these results are doubtful; see the notes after them.", "structure": {"cell": {"a": 3.859, "c": 18.157}, "sites": [["Zn", "1a", 0, 0, 0], ["Zn", "1a", 0, 0, 0.4222], ["Zn", "1b", "1/3", "2/3", 0.5892], ["In", "1b", "1/3", "2/3", 0.1845], ["In", "1c", "2/3", "1/3", 0.7957], ["S", "1a", 0, 0, 0.2401], ["S", "1a", 0, 0, 0.556], ["S", "1a", 0, 0, 0.8764], ["S", "1b", "1/3", "2/3", 0.046], ["S", "1b", "1/3", "2/3", 0.3848], ["S", "1b", "1/3", "2/3", 0.7232]], "relaxed_in": "r²SCAN+rVV10", "starting_structure": "a calculated one from the Materials Project"}, "values": {"refractive_index_at_long_wavelengths": 2.63, "electronic_permittivity": 6.93, "refractive_index_at_589_nm": 2.68, "refractive_index_at_589_nm_by_polarisation": {"across c": 2.71, "along c": 2.62}, "birefringence_at_long_wavelengths": 0.164, "birefringence_at_589_nm": 0.086, "abbe_number": null, "onset_of_direct_absorption_at_1_per_μm_eV": 0.83, "onset_above_band_gap_eV": 0.06, "onset_of_direct_absorption_at_10_per_μm_eV": 2.0, "direct_absorption_at_589_nm_per_μm": 9.1, "efficiency_of_an_ideal_solar_cell_0.5_μm_thick_by_direct_absorption_percent": 20.3}, "ground_state": {"method": "r²SCAN+rVV10", "program": "dft", "energy_above_hull_meV_per_atom": 78, "magnetic_order": "none"}, "notes_on_the_results": {"notes": ["Every transition is moved up by 0.45 eV, which makes the least direct gap 0.77 eV, as in HSE06. That is also its band gap.", "The transition across r²SCAN+rVV10's least direct gap, at Γ, is weak: its Kane energy 2|p|²/m is 0.69 eV, as a mean over polarisations (1.0 across c and 0.00 along c). That is summed over the 2 transitions within about 0.03 eV of the lowest. The first transition at that point whose mean Kane energy is 1 eV or more lies 0.76 eV higher.", "Some polarisation reaches 1 per μm at 0.80 eV, and each has done so by 1.52 eV. But they don't all reach it at once until 1.73 eV. By axis, it is first reached at 0.80 eV across c and 1.52 eV along c.", "Up to 8 eV, the mean ε₂, smoothed, has peaks of 0.67 at 1.0 eV, 2.6 at 2.1 eV, 2.9 at 3.2 eV and 11 at 6.5 eV.", "Light of 589 nm lies above the direct gap, so the index there is the real part of a complex one, which we haven't tested and which can change fast with the wavelength. The mean index doesn't rise from 656 nm to 486, where it is 2.87 and 2.64, so it has no Abbe number.", "Sunlight (AM1.5G) offers 56.1 mA/cm² above the band gap of 0.77 eV, of which a film 500 nm thick on a mirror, with no reflection at its front, absorbs 45.3. With only the radiative loss of a perfect absorber with that gap, a film's efficiency would be 20.3%. That is as uncertain as the absorption near the edge.", "The shift exceeds the gap that it corrects, so the strength of the absorption near the edge is uncertain. Local fields would lower the index and the absorption most for light polarised perpendicular to its layers. In our tests on four layered semiconductors, that index less the one within the layers was 0.2 to 0.6 too high, so a large birefringence may be half the real one, and a small one many times too small or of the wrong sign.", "The onsets share the error of HSE06's gap. In our tests on 27 semiconductors to which it gave under 1 eV, HSE06 missed the measured gap by 0.2 eV on average.", "The remaining notes are on the crystal's structure and ground state.", "In r²SCAN+rVV10, a gap as narrow as this crystal's is often half the real one, or less."]}, "run_times": {"this_property": ["HSE06 single point with band energies (11 atoms, 98 k-points, bands at 1 k-point): 1.8 min on 16 vCPUs (Intel Xeon).", "r²SCAN+rVV10 single point with independent-particle optics, 2 runs (11 atoms, 162 k-points): 17 s (1 k-point for the optics, 14 empty bands) and 8.1 min (45 empty bands) on 4 vCPUs (AMD EPYC).", "Together these used 62 vCPU-minutes."]}}